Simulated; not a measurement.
{"material": "amorphous Al₂Mg₂O₅ on Ge", "family": "amorphous insulators on silicon, germanium and other cubic channels", "design": {"channel": "Ge", "host": "Mg", "guest": "Al", "share": 0.5, "nitrogen": 0}, "what": "one periodic stack of amorphous Al₂Mg₂O₅ and Ge(001), with two interfaces", "formula": "Al34Mg34Ge88O101", "method": "A stack is periodic, with two abrupt interfaces on Ge(001), and has no native oxide, interlayer, hydrogen or fixed charge. The insulator has just enough extra anions to take the electrons of the faces' cut bonds. The insulator was melted and quenched between the faces by the learned potential PET-MAD, with every mass set to 25 u, under restraints that keep the channel whole, its back bonds free of anions, the anions apart and the film unpolarised. Then r²SCAN relaxed it for up to about eight steps at one k-point, with the channel's inner planes held, and lined up the two sides by the potentials at their atoms. The insulator's edges are medians over 6 cells of the glass alone, which PET-MAD quenched and r²SCAN relaxed. They are from PBE0 with 1/ε∞ of exact exchange, in one snapshot of PET-MAD's zero-point and 300 K vibrations. The channel's edges are HSE06's at r²SCAN's lattice, with the valence edge raised as spin–orbit coupling raises r²SCAN's. The code is our DFT code, but for the channel's lattice and spin–orbit shift and the glass's ε∞, which are VASP's.", "check_against_measurements": {"summary": "This method failed its check, against internal photoemission from one group on 12 channels and photoemission from seven groups on silicon. Between channels, a change in the insulator's conduction edge over the channel's valence edge was 0.68 eV off (root mean square), where 0.5 was allowed and predicting no change gives 0.70. A change of insulator was 0.69 eV off for electrons, against 0.64, and 0.87 for holes, against 0.92. Without silica, both were about twice as far off as predicting no change. Against internal photoemission, the conduction edges of insulators other than silica lay 0.5 eV too low on silicon, on average, and 0.5 eV too high on germanium. Barriers for holes were 0.7 eV too high on average, and Al₂O₃'s and HfO₂'s on silicon 0.9 to 2.3 eV too high. Nine of the alloy channels weren't compared, SiGe among them. The channel's gap, which the barrier for electrons subtracts, is unchecked, as are the density, the permittivity and the bonds.", "properties": {}}, "caveats": ["The potential feels no long-range field, and it sets where the ions near the interface end up, and so the interface's dipole. Melting eight pairs again in r²SCAN moved their mean barriers by up to 0.7 eV, and the standard errors leave that out.", "A stack has a gap if r²SCAN gives it over 0.3 eV at its one k-point. The others are averaged in, and the mean is unsound if they are the majority.", "By our own rule, a cell is partly crystallised if its cations' strongest Bragg peak is over half a perfect crystal's. Glassy ones have 0.15 to 0.4 of it, and some lie between.", "The hybrid's gaps of these glasses can miss those of real films by about 2 eV either way. Silica's is 9.9 eV against a measured 8.9 (Afanas'ev and Stesmans, 2000)."], "against_photoemission": "This very pair wasn't compared. In the check's Al₂O₃ on Ge, the insulator's conduction edge over the channel's valence edge is 0.58 eV above one group's measured value, and the barrier for holes is 0.48 eV above what follows from that group's gap of the insulator. This design may miss by another amount.", "this_stack": {"electron_barrier_ev": 1.963, "hole_barrier_ev": 4.012, "r2scan_gap_at_one_k_point_ev": 0.647}, "mean_of_all_stacks": {"electron_barrier_ev": 2.517, "hole_barrier_ev": 3.456, "percent_with_a_gap": 90.0}, "partly_crystallised": false, "strongest_bragg_peak_of_the_cations": 0.207, "mean_atom_of_the_channel_faces": {"bonds_to_insulator_anions": 2.125, "bonds_to_insulator_cations": 0.25, "bonds_along_the_face": 0.0, "share_with_under_four_bonds": 0.0}, "largest_force_left_ev_angstrom": 0.234, "quench_ps": 14.1, "structure_from_learned_potential": {"lattice_angstrom": [[11.361, 0.0, 0.0], [0.0, 11.361, 0.0], [0.0, 0.0, 31.623]], "sites_fractional": [["Ge", 0.0161, 0.0351, 0.4474], ["Ge", 0.2336, 0.2515, 0.453], ["Ge", 0.0127, 0.5046, 0.4598], ["Ge", 0.234, 0.7479, 0.4477], ["Ge", 0.506, 0.009, 0.4535], ["Ge", 0.7793, 0.3026, 0.4507], ["Ge", 0.5126, 0.5339, 0.4531], ["Ge", 0.7205, 0.7404, 0.453], ["Ge", 0.1247, 0.3877, 0.4068], ["Ge", 0.3832, 0.1426, 0.4092], ["Ge", 0.1261, 0.8893, 0.4043], ["Ge", 0.3777, 0.6367, 0.4049], ["Ge", 0.6288, 0.3966, 0.4062], ["Ge", 0.8674, 0.1399, 0.4061], ["Ge", 0.6182, 0.8779, 0.4051], ["Ge", 0.8798, 0.6299, 0.4128], ["Ge", 0.0021, 0.2559, 0.3609], ["Ge", 0.2598, 0.0099, 0.3615], ["Ge", 0.9991, 0.7544, 0.3627], ["Ge", 0.2543, 0.5043, 0.3612], ["Ge", 0.5065, 0.2606, 0.3618], ["Ge", 0.75, 0.002, 0.3617], ["Ge", 0.501, 0.7541, 0.3588], ["Ge", 0.7586, 0.5116, 0.3611], ["Ge", 0.125, 0.125, 0.3143], ["Ge", 0.375, 0.375, 0.3143], ["Ge", 0.125, 0.625, 0.3143], ["Ge", 0.375, 0.875, 0.3143], ["Ge", 0.625, 0.125, 0.3143], ["Ge", 0.875, 0.375, 0.3143], ["Ge", 0.625, 0.625, 0.3143], ["Ge", 0.875, 0.875, 0.3143], ["Ge", 0.0, 0.0, 0.2694], ["Ge", 0.25, 0.25, 0.2694], ["Ge", 0.0, 0.5, 0.2694], ["Ge", 0.25, 0.75, 0.2694], ["Ge", 0.5, 0.0, 0.2694], ["Ge", 0.75, 0.25, 0.2694], ["Ge", 0.5, 0.5, 0.2694], ["Ge", 0.75, 0.75, 0.2694], ["Ge", 0.125, 0.375, 0.2245], ["Ge", 0.375, 0.125, 0.2245], ["Ge", 0.125, 0.875, 0.2245], ["Ge", 0.375, 0.625, 0.2245], ["Ge", 0.625, 0.375, 0.2245], ["Ge", 0.875, 0.125, 0.2245], ["Ge", 0.625, 0.875, 0.2245], ["Ge", 0.875, 0.625, 0.2245], ["Ge", 0.0, 0.25, 0.1796], ["Ge", 0.25, 0.0, 0.1796], ["Ge", 0.0, 0.75, 0.1796], ["Ge", 0.25, 0.5, 0.1796], ["Ge", 0.5, 0.25, 0.1796], ["Ge", 0.75, 0.0, 0.1796], ["Ge", 0.5, 0.75, 0.1796], ["Ge", 0.75, 0.5, 0.1796], ["Ge", 0.125, 0.125, 0.1347], ["Ge", 0.375, 0.375, 0.1347], ["Ge", 0.125, 0.625, 0.1347], ["Ge", 0.375, 0.875, 0.1347], ["Ge", 0.625, 0.125, 0.1347], ["Ge", 0.875, 0.375, 0.1347], ["Ge", 0.625, 0.625, 0.1347], ["Ge", 0.875, 0.875, 0.1347], ["Ge", 0.9977, 0.9984, 0.0905], ["Ge", 0.2477, 0.2549, 0.0897], ["Ge", 0.0007, 0.5005, 0.0918], ["Ge", 0.2512, 0.7532, 0.0901], ["Ge", 0.5018, 0.9962, 0.0915], ["Ge", 0.7466, 0.2544, 0.0894], ["Ge", 0.5033, 0.4982, 0.087], ["Ge", 0.7499, 0.7482, 0.0871], ["Ge", 0.1129, 0.3734, 0.0457], ["Ge", 0.3773, 0.1226, 0.0498], ["Ge", 0.1256, 0.8792, 0.0451], ["Ge", 0.3745, 0.6287, 0.0459], ["Ge", 0.6361, 0.3796, 0.0385], ["Ge", 0.8637, 0.1173, 0.0482], ["Ge", 0.6172, 0.8733, 0.0447], ["Ge", 0.8809, 0.6172, 0.0442], ["Ge", 0.9973, 0.2236, 0.0028], ["Ge", 0.2308, 0.0314, 0.0031], ["Ge", 0.0206, 0.7356, 0.002], ["Ge", 0.2246, 0.5241, 0.0061], ["Ge", 0.5117, 0.2285, 0.0034], ["Ge", 0.719, 0.017, 0.0007], ["Ge", 0.4875, 0.7575, 0.9993], ["Ge", 0.8072, 0.4618, 0.9939], ["Mg", 0.6795, 0.2052, 0.6478], ["Al", 0.0262, 0.5193, 0.8323], ["O", 0.4642, 0.5683, 0.6851], ["Mg", 0.9883, 0.0287, 0.6496], ["Al", 0.5334, 0.5646, 0.7341], ["Mg", 0.524, 0.6084, 0.8394], ["Mg", 0.2741, 0.1371, 0.8012], ["Al", 0.927, 0.9647, 0.9411], ["O", 0.8632, 0.8871, 0.6573], ["Al", 0.0084, 0.428, 0.5638], ["Mg", 0.7928, 0.5757, 0.8391], ["Al", 0.874, 0.532, 0.6477], ["Mg", 0.1463, 0.3783, 0.7719], ["O", 0.7978, 0.5199, 0.7541], ["O", 0.1181, 0.6247, 0.9816], ["O", 0.5223, 0.3045, 0.6411], ["Mg", 0.5277, 0.1364, 0.918], ["O", 0.4418, 0.4794, 0.4977], ["Mg", 0.8472, 0.2644, 0.833], ["O", 0.7972, 0.7631, 0.5786], ["O", 0.7239, 0.9439, 0.7307], ["O", 0.8904, 0.3316, 0.9748], ["Al", 0.3495, 0.96, 0.7346], ["Mg", 0.0082, 0.7208, 0.8966], ["Al", 0.5495, 0.2037, 0.8216], ["O", 0.6073, 0.0338, 0.4961], ["Mg", 0.4157, 0.4219, 0.9205], ["O", 0.8849, 0.11, 0.7981], ["Mg", 0.0794, 0.6562, 0.7164], ["Al", 0.8698, 0.9075, 0.7122], ["O", 0.0639, 0.3109, 0.9188], ["O", 0.9717, 0.5432, 0.6917], ["Al", 0.2088, 0.8462, 0.6682], ["O", 0.7763, 0.0132, 0.5559], ["O", 0.0439, 0.5047, 0.5168], ["Mg", 0.149, 0.9633, 0.8703], ["Al", 0.7692, 0.7936, 0.6305], ["Al", 0.9329, 0.4637, 0.7376], ["Mg", 0.9944, 0.1437, 0.7528], ["O", 0.9026, 0.768, 0.7404], ["O", 0.1233, 0.3747, 0.8334], ["O", 0.9594, 0.5586, 0.5988], ["Mg", 0.1355, 0.6647, 0.5217], ["O", 0.2995, 0.4541, 0.7805], ["O", 0.5757, 0.0802, 0.6707], ["O", 0.4079, 0.2509, 0.8031], ["Al", 0.3553, 0.5719, 0.5888], ["O", 0.2774, 0.3243, 0.8931], ["Mg", 0.3225, 0.3929, 0.8383], ["Mg", 0.4267, 0.1651, 0.6596], ["Al", 0.3266, 0.6473, 0.6766], ["Mg", 0.6903, 0.4054, 0.7815], ["O", 0.7378, 0.7159, 0.799], ["O", 0.6903, 0.2466, 0.8016], ["Mg", 0.1638, 0.4516, 0.9148], ["Al", 0.6954, 0.8024, 0.8447], ["O", 0.3974, 0.425, 0.5805], ["O", 0.8561, 0.1555, 0.6509], ["O", 0.9833, 0.9461, 0.8906], ["Al", 0.3904, 0.3597, 0.5278], ["Mg", 0.3906, 0.4106, 0.6517], ["Mg", 0.5565, 0.7876, 0.7682], ["O", 0.7801, 0.9514, 0.9559], ["O", 0.9782, 0.014, 0.7148], ["Mg", 0.4064, 0.3446, 0.7501], ["Mg", 0.1867, 0.8606, 0.7846], ["O", 0.8866, 0.3378, 0.5613], ["O", 0.284, 0.4673, 0.9594], ["O", 0.0481, 0.9233, 0.8152], ["O", 0.8933, 0.4344, 0.8321], ["O", 0.9015, 0.3851, 0.4671], ["O", 0.1557, 0.9614, 0.6377], ["Mg", 0.0848, 0.1067, 0.5289], ["Al", 0.7768, 0.6714, 0.7468], ["Al", 0.6706, 0.9227, 0.5304], ["Mg", 0.8495, 0.1708, 0.5835], ["O", 0.1922, 0.1233, 0.8549], ["Mg", 0.2618, 0.6728, 0.8666], ["O", 0.9746, 0.0039, 0.4992], ["Al", 0.304, 0.6083, 0.7747], ["O", 0.9493, 0.122, 0.9547], ["Mg", 0.6355, 0.1696, 0.5315], ["Al", 0.6025, 0.9435, 0.6919], ["Al", 0.1365, 0.2339, 0.6137], ["O", 0.9638, 0.1737, 0.8686], ["O", 0.229, 0.6314, 0.5694], ["Mg", 0.8972, 0.8869, 0.5329], ["O", 0.7652, 0.6435, 0.6509], ["O", 0.9964, 0.7491, 0.537], ["O", 0.7974, 0.5622, 0.5302], ["O", 0.9447, 0.3089, 0.7312], ["O", 0.3242, 0.9734, 0.7914], ["Mg", 0.7226, 0.0553, 0.7856], ["O", 0.2647, 0.2981, 0.5048], ["O", 0.1633, 0.2075, 0.7568], ["Al", 0.8923, 0.6555, 0.5572], ["O", 0.3243, 0.0868, 0.7048], ["O", 0.5691, 0.0538, 0.8137], ["Al", 0.2176, 0.2008, 0.7033], ["O", 0.5753, 0.6847, 0.9633], ["O", 0.574, 0.8286, 0.5567], ["O", 0.2317, 0.7072, 0.8073], ["O", 0.2583, 0.8384, 0.8894], ["O", 0.985, 0.8136, 0.9543], ["O", 0.4868, 0.6573, 0.5998], ["O", 0.6829, 0.2295, 0.5872], ["Al", 0.9159, 0.2498, 0.9192], ["O", 0.5445, 0.8033, 0.8316], ["O", 0.1134, 0.5826, 0.8806], ["O", 0.2556, 0.7822, 0.5027], ["O", 0.2223, 0.8742, 0.7238], ["O", 0.647, 0.4759, 0.8377], ["Al", 0.3149, 0.9092, 0.5266], ["O", 0.323, 0.3128, 0.6968], ["O", 0.356, 0.7904, 0.6558], ["O", 0.1537, 0.1728, 0.9949], ["O", 0.5863, 0.4683, 0.9202], ["O", 0.8364, 0.3866, 0.6566], ["O", 0.0882, 0.225, 0.6693], ["O", 0.5561, 0.4209, 0.7466], ["O", 0.4896, 0.899, 0.728], ["Mg", 0.2579, 0.2163, 0.9412], ["O", 0.6376, 0.4598, 0.5704], ["O", 0.4319, 0.2529, 0.9555], ["Mg", 0.592, 0.6498, 0.6551], ["O", 0.0458, 0.522, 0.7716], ["Mg", 0.9192, 0.8011, 0.8042], ["O", 0.9437, 0.6662, 0.8412], ["O", 0.3919, 0.9501, 0.4825], ["O", 0.7138, 0.2998, 0.502], ["Al", 0.2511, 0.0158, 0.5983], ["O", 0.1188, 0.3778, 0.5971], ["O", 0.5493, 0.2581, 0.8748], ["O", 0.2781, 0.1616, 0.6184], ["O", 0.6978, 0.6839, 0.8821], ["O", 0.2518, 0.63, 0.7241], ["O", 0.7826, 0.2977, 0.895], ["Mg", 0.4538, 0.9492, 0.8372], ["Al", 0.9335, 0.0193, 0.8414], ["O", 0.7592, 0.8298, 0.4968], ["O", 0.3826, 0.5431, 0.8675], ["O", 0.796, 0.5524, 0.9492], ["O", 0.258, 0.0321, 0.9468], ["O", 0.6118, 0.1203, 0.9772], ["Al", 0.6607, 0.6046, 0.9292], ["O", 0.1202, 0.1469, 0.4681], ["O", 0.6362, 0.6802, 0.7238], ["Al", 0.557, 0.3335, 0.5866], ["O", 0.1242, 0.7206, 0.6621], ["Al", 0.929, 0.2749, 0.6746], ["O", 0.4609, 0.6362, 0.777], ["Al", 0.1137, 0.2512, 0.8684], ["Al", 0.3497, 0.916, 0.9254], ["Mg", 0.1292, 0.5984, 0.6183], ["O", 0.6086, 0.6442, 0.479], ["Al", 0.4819, 0.8175, 0.6026], ["O", 0.2099, 0.0091, 0.5453], ["Al", 0.7617, 0.4114, 0.5402], ["O", 0.6118, 0.8325, 0.6463], ["O", 0.3857, 0.8478, 0.9732], ["Mg", 0.6313, 0.6359, 0.5472], ["O", 0.1333, 0.6316, 0.4597], ["O", 0.3703, 0.9151, 0.583], ["Al", 0.6524, 0.3742, 0.8821], ["O", 0.2849, 0.5416, 0.6398], ["O", 0.4557, 0.9941, 0.8974], ["O", 0.0337, 0.1394, 0.5882], ["O", 0.4913, 0.2537, 0.543], ["O", 0.8016, 0.9162, 0.8356]]}, "structure_after_r2scan": {"lattice_angstrom": [[11.361, 0.0, 0.0], [0.0, 11.361, 0.0], [0.0, 0.0, 31.623]], "sites_fractional": [["Ge", 0.0168, 0.0256, 0.4421], ["Ge", 0.2347, 0.241, 0.4486], ["Ge", 0.0114, 0.493, 0.4565], ["Ge", 0.23, 0.7378, 0.4467], ["Ge", 0.506, 0.9916, 0.4513], ["Ge", 0.7799, 0.2916, 0.4454], ["Ge", 0.513, 0.5216, 0.4483], ["Ge", 0.7179, 0.7258, 0.4511], ["Ge", 0.1275, 0.3814, 0.405], ["Ge", 0.3888, 0.1337, 0.4085], ["Ge", 0.1292, 0.8809, 0.4023], ["Ge", 0.3754, 0.6306, 0.4043], ["Ge", 0.631, 0.3899, 0.4028], ["Ge", 0.867, 0.1304, 0.4033], ["Ge", 0.62, 0.8669, 0.4035], ["Ge", 0.879, 0.6214, 0.4124], ["Ge", 0.0012, 0.2533, 0.3597], ["Ge", 0.2603, 0.0072, 0.3604], ["Ge", 0.9969, 0.7498, 0.3617], ["Ge", 0.2528, 0.5015, 0.3595], ["Ge", 0.5051, 0.2564, 0.3601], ["Ge", 0.7472, 0.9971, 0.3598], ["Ge", 0.4971, 0.7494, 0.3576], ["Ge", 0.7584, 0.5101, 0.3593], ["Ge", 0.125, 0.125, 0.3143], ["Ge", 0.375, 0.375, 0.3143], ["Ge", 0.125, 0.625, 0.3143], ["Ge", 0.375, 0.875, 0.3143], ["Ge", 0.625, 0.125, 0.3143], ["Ge", 0.875, 0.375, 0.3143], ["Ge", 0.625, 0.625, 0.3143], ["Ge", 0.875, 0.875, 0.3143], ["Ge", 0.0, 0.0, 0.2694], ["Ge", 0.25, 0.25, 0.2694], ["Ge", 0.0, 0.5, 0.2694], ["Ge", 0.25, 0.75, 0.2694], ["Ge", 0.5, 0.0, 0.2694], ["Ge", 0.75, 0.25, 0.2694], ["Ge", 0.5, 0.5, 0.2694], ["Ge", 0.75, 0.75, 0.2694], ["Ge", 0.125, 0.375, 0.2245], ["Ge", 0.375, 0.125, 0.2245], ["Ge", 0.125, 0.875, 0.2245], ["Ge", 0.375, 0.625, 0.2245], ["Ge", 0.625, 0.375, 0.2245], ["Ge", 0.875, 0.125, 0.2245], ["Ge", 0.625, 0.875, 0.2245], ["Ge", 0.875, 0.625, 0.2245], ["Ge", 0.0, 0.25, 0.1796], ["Ge", 0.25, 0.0, 0.1796], ["Ge", 0.0, 0.75, 0.1796], ["Ge", 0.25, 0.5, 0.1796], ["Ge", 0.5, 0.25, 0.1796], ["Ge", 0.75, 0.0, 0.1796], ["Ge", 0.5, 0.75, 0.1796], ["Ge", 0.75, 0.5, 0.1796], ["Ge", 0.125, 0.125, 0.1347], ["Ge", 0.375, 0.375, 0.1347], ["Ge", 0.125, 0.625, 0.1347], ["Ge", 0.375, 0.875, 0.1347], ["Ge", 0.625, 0.125, 0.1347], ["Ge", 0.875, 0.375, 0.1347], ["Ge", 0.625, 0.625, 0.1347], ["Ge", 0.875, 0.875, 0.1347], ["Ge", 0.9986, 0.996, 0.0904], ["Ge", 0.2478, 0.2533, 0.0885], ["Ge", 0.0036, 0.4958, 0.0902], ["Ge", 0.2532, 0.7515, 0.0896], ["Ge", 0.5008, 0.9951, 0.0908], ["Ge", 0.7468, 0.2533, 0.0882], ["Ge", 0.5037, 0.4966, 0.0863], ["Ge", 0.7507, 0.745, 0.0876], ["Ge", 0.1132, 0.3671, 0.0419], ["Ge", 0.3744, 0.1196, 0.047], ["Ge", 0.1254, 0.8758, 0.044], ["Ge", 0.374, 0.6255, 0.044], ["Ge", 0.6345, 0.3758, 0.0348], ["Ge", 0.864, 0.113, 0.0476], ["Ge", 0.6162, 0.8661, 0.0445], ["Ge", 0.88, 0.6131, 0.0429], ["Ge", 0.994, 0.2128, 0.9995], ["Ge", 0.224, 0.0288, 0.001], ["Ge", 0.0198, 0.7293, 0.0012], ["Ge", 0.2249, 0.52, 0.0031], ["Ge", 0.5122, 0.2188, 0.9998], ["Ge", 0.7223, 0.0056, 0.0011], ["Ge", 0.5043, 0.7372, 0.9971], ["Ge", 0.8118, 0.4573, 0.9897], ["Mg", 0.6761, 0.1812, 0.6423], ["Al", 0.0206, 0.4874, 0.8316], ["O", 0.4581, 0.5502, 0.6837], ["Mg", 0.9823, 0.0014, 0.6464], ["Al", 0.5257, 0.5445, 0.733], ["Mg", 0.5186, 0.5884, 0.8394], ["Mg", 0.2639, 0.1143, 0.8014], ["Al", 0.9191, 0.9475, 0.9394], ["O", 0.8631, 0.8575, 0.6543], ["Al", 0.0032, 0.4095, 0.5598], ["Mg", 0.7861, 0.5496, 0.8351], ["Al", 0.8697, 0.5079, 0.646], ["Mg", 0.1427, 0.3522, 0.7693], ["O", 0.7938, 0.4974, 0.7507], ["O", 0.1128, 0.6166, 0.9784], ["O", 0.5188, 0.2826, 0.6364], ["Mg", 0.5571, 0.1209, 0.9166], ["O", 0.4352, 0.4533, 0.4882], ["Mg", 0.8395, 0.2387, 0.8295], ["O", 0.7702, 0.7185, 0.578], ["O", 0.721, 0.9216, 0.7269], ["O", 0.885, 0.3219, 0.972], ["Al", 0.343, 0.9386, 0.7318], ["Mg", 0.9708, 0.6407, 0.9065], ["Al", 0.545, 0.1782, 0.8188], ["O", 0.6082, 0.0136, 0.4941], ["Mg", 0.4136, 0.4023, 0.9202], ["O", 0.8786, 0.0841, 0.7951], ["Mg", 0.0803, 0.6285, 0.7145], ["Al", 0.8672, 0.8821, 0.7097], ["O", 0.046, 0.3006, 0.9139], ["O", 0.9724, 0.5166, 0.6889], ["Al", 0.2085, 0.8233, 0.6642], ["O", 0.7823, 0.9876, 0.5541], ["O", 0.0426, 0.4882, 0.5134], ["Mg", 0.1399, 0.9332, 0.871], ["Al", 0.7629, 0.7656, 0.6296], ["Al", 0.9293, 0.4392, 0.7355], ["Mg", 0.9887, 0.1186, 0.7501], ["O", 0.899, 0.7448, 0.7389], ["O", 0.1189, 0.3414, 0.8298], ["O", 0.9515, 0.5359, 0.5961], ["Mg", 0.1296, 0.6515, 0.5215], ["O", 0.295, 0.4284, 0.7793], ["O", 0.5718, 0.0576, 0.6664], ["O", 0.4016, 0.2228, 0.8014], ["Al", 0.3544, 0.548, 0.5863], ["O", 0.2775, 0.3038, 0.8919], ["Mg", 0.3162, 0.372, 0.8374], ["Mg", 0.4223, 0.1428, 0.6555], ["Al", 0.3131, 0.6253, 0.6734], ["Mg", 0.684, 0.3816, 0.7776], ["O", 0.7352, 0.6912, 0.7974], ["O", 0.6835, 0.2216, 0.7966], ["Mg", 0.1655, 0.419, 0.9169], ["Al", 0.6903, 0.78, 0.8421], ["O", 0.4009, 0.4064, 0.5737], ["O", 0.8549, 0.1316, 0.646], ["O", 0.9755, 0.9364, 0.8893], ["Al", 0.3878, 0.3414, 0.5224], ["Mg", 0.4006, 0.3933, 0.6562], ["Mg", 0.5477, 0.7667, 0.7664], ["O", 0.7716, 0.9382, 0.9544], ["O", 0.9738, 0.9908, 0.711], ["Mg", 0.4025, 0.3193, 0.7499], ["Mg", 0.1824, 0.8363, 0.7829], ["O", 0.8859, 0.3152, 0.5552], ["O", 0.2882, 0.469, 0.9563], ["O", 0.045, 0.9012, 0.814], ["O", 0.8853, 0.4066, 0.8284], ["O", 0.911, 0.3633, 0.4585], ["O", 0.1477, 0.9338, 0.633], ["Mg", 0.0902, 0.0997, 0.5233], ["Al", 0.7718, 0.6495, 0.7448], ["Al", 0.6687, 0.9036, 0.5302], ["Mg", 0.8503, 0.1499, 0.5794], ["O", 0.1951, 0.1006, 0.86], ["Mg", 0.2498, 0.6484, 0.866], ["O", 0.9773, 0.9941, 0.4942], ["Al", 0.2985, 0.5827, 0.7742], ["O", 0.9356, 0.1078, 0.9521], ["Mg", 0.6336, 0.1556, 0.5258], ["Al", 0.5977, 0.9222, 0.6894], ["Al", 0.1343, 0.2182, 0.6109], ["O", 0.9584, 0.1531, 0.8646], ["O", 0.2253, 0.6034, 0.5672], ["Mg", 0.9011, 0.876, 0.5267], ["O", 0.7618, 0.6189, 0.653], ["O", 0.9867, 0.7335, 0.5383], ["O", 0.7999, 0.5383, 0.5243], ["O", 0.9385, 0.2839, 0.7279], ["O", 0.3166, 0.9533, 0.7883], ["Mg", 0.7171, 0.0286, 0.7827], ["O", 0.2576, 0.2806, 0.5018], ["O", 0.1589, 0.1802, 0.7542], ["Al", 0.8834, 0.6339, 0.5552], ["O", 0.3172, 0.0595, 0.6992], ["O", 0.5649, 0.0281, 0.8119], ["Al", 0.2142, 0.1763, 0.7006], ["O", 0.6103, 0.6501, 0.972], ["O", 0.5647, 0.8173, 0.5555], ["O", 0.2206, 0.6806, 0.8056], ["O", 0.2715, 0.8229, 0.8825], ["O", 0.9732, 0.7943, 0.9523], ["O", 0.4849, 0.6364, 0.5968], ["O", 0.6809, 0.2099, 0.5818], ["Al", 0.9058, 0.2321, 0.9168], ["O", 0.5393, 0.7848, 0.8295], ["O", 0.106, 0.544, 0.88], ["O", 0.2509, 0.7675, 0.5019], ["O", 0.2187, 0.8483, 0.7205], ["O", 0.6402, 0.4534, 0.8336], ["Al", 0.3165, 0.8941, 0.524], ["O", 0.3225, 0.2869, 0.696], ["O", 0.3566, 0.7682, 0.6517], ["O", 0.1407, 0.1562, 0.9883], ["O", 0.5892, 0.4521, 0.9174], ["O", 0.8337, 0.3614, 0.6526], ["O", 0.0862, 0.2063, 0.6663], ["O", 0.5495, 0.3988, 0.7425], ["O", 0.4845, 0.8796, 0.7257], ["Mg", 0.31, 0.1435, 0.9117], ["O", 0.6367, 0.4404, 0.5668], ["O", 0.4457, 0.2343, 0.9489], ["Mg", 0.5855, 0.6317, 0.6548], ["O", 0.0415, 0.4952, 0.77], ["Mg", 0.9184, 0.7721, 0.8061], ["O", 0.9358, 0.634, 0.8431], ["O", 0.3894, 0.9283, 0.4778], ["O", 0.7132, 0.2859, 0.4963], ["Al", 0.2416, 0.9971, 0.5944], ["O", 0.1122, 0.3638, 0.5951], ["O", 0.5461, 0.2379, 0.8706], ["O", 0.2724, 0.141, 0.6152], ["O", 0.6881, 0.6628, 0.8795], ["O", 0.2504, 0.5999, 0.723], ["O", 0.7712, 0.27, 0.8919], ["Mg", 0.4435, 0.9289, 0.8356], ["Al", 0.9279, 0.997, 0.8394], ["O", 0.7574, 0.8112, 0.4958], ["O", 0.3766, 0.5223, 0.8649], ["O", 0.8173, 0.5412, 0.9402], ["O", 0.2568, 0.996, 0.9468], ["O", 0.6173, 0.109, 0.9771], ["Al", 0.668, 0.585, 0.9275], ["O", 0.1206, 0.1363, 0.4615], ["O", 0.6294, 0.6595, 0.7232], ["Al", 0.5506, 0.3156, 0.5818], ["O", 0.1426, 0.6844, 0.6596], ["Al", 0.9254, 0.2503, 0.6715], ["O", 0.4545, 0.6141, 0.7762], ["Al", 0.1027, 0.2278, 0.8683], ["Al", 0.3555, 0.8953, 0.9217], ["Mg", 0.1296, 0.5533, 0.6161], ["O", 0.6063, 0.6297, 0.4762], ["Al", 0.4721, 0.7966, 0.6013], ["O", 0.2117, 0.9976, 0.5401], ["Al", 0.759, 0.3911, 0.5368], ["O", 0.6093, 0.8104, 0.6452], ["O", 0.4256, 0.8106, 0.958], ["Mg", 0.6326, 0.6194, 0.5479], ["O", 0.1205, 0.6294, 0.4577], ["O", 0.3616, 0.8956, 0.5809], ["Al", 0.6464, 0.3552, 0.8785], ["O", 0.2892, 0.5108, 0.637], ["O", 0.4366, 0.0076, 0.8944], ["O", 0.0363, 0.1243, 0.5831], ["O", 0.4895, 0.2353, 0.5369], ["O", 0.797, 0.8924, 0.8333]]}, "definitions": "The barrier for holes is the channel's valence edge less the insulator's, and that for electrons is the insulator's conduction edge less the channel's. By our own rule, the glass's valence edge passes over one filled level for every 20 anions, which in oxides usually puts it 0.2 to 0.7 eV under the highest, and with nitrogen can put it further. Its conduction edge passes over up to as many empty levels that are spread over fewer than ten atoms.", "run_times": ["r²SCAN and HSE06 on the channel's crystal in our DFT code (8 atoms): 44 s on 16 vCPUs (Intel Xeon).", "melt, quench and vibrations of the glass with PET-MAD, 6 runs (126 atoms): 1,269 to 2,663 s each on 4 vCPUs (AMD EPYC, Intel Xeon).", "r²SCAN relaxation of the glass in our DFT code, 6 runs (126 atoms): 90 to 244 s each on 16 vCPUs (AMD EPYC, Intel Xeon).", "levels of the glass in our DFT code, once with HSE06 and twice with dielectric-dependent PBE0, 6 runs (126 atoms): 185 to 324 s each on 16 vCPUs (AMD EPYC).", "melt and quench of the insulator on the channel with PET-MAD, 10 runs (257 atoms): 629 to 1,171 s each on 16 vCPUs (AMD EPYC, Intel Xeon).", "r²SCAN relaxation of the stack in our DFT code, 10 runs (257 atoms): 228 to 508 s each on 16 vCPUs (AMD EPYC, Intel Xeon)."]}